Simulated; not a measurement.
{"formula": "C4H16Cl4N2O2Pd", "space_group": "P2_1/c", "property": "spin–orbit splittings at the band edges", "method": {"name": "r²SCAN with spin–orbit coupling", "program": "dft", "known_error": "In our tests on 11 semiconductors with no atom heavier than tellurium, r²SCAN's split-off energies were typically 5% under the measured ones (in Carrier and Wei, arXiv:cond-mat/0403409), while its gaps are usually too narrow, and its spin splittings have had only one test against measurement (Sakano et al., arXiv:1205.3005)."}, "notes": ["The bands, and so the gap, were made self-consistent with spin–orbit coupling, with no atom moved.", "The crystal has an inversion, which with time reversal keeps every level twofold, so no band's spins are split.", "But for a few atoms, the crystal's cell is nearly 2 copies of a smaller one. The smaller cell's bands and phonon branches are folded into this one's zone, so a gap may be direct, or a state or mode lie at Γ, only by that folding.", "Coordinates of k are in the reciprocal axes of the conventional cell.", "The remaining notes are on the crystal's structure and ground state.", "Another structure of this formula may hold other molecules, as an isomer does, and then isn't a form of the same compound.", "In a crystal of molecules, the gap in r²SCAN+rVV10 was typically 35 to 45% narrower than by G₀W₀ in our tests."], "structure": {"cell": {"a": 8.564, "b": 6.859, "c": 10.84, "beta": 111.76}, "sites": [["N", "4e", 0.3268, 0.0173, 0.4162], ["H", "4e", 0.1527, 0.5938, 0.1445], ["H", "4e", 0.1921, 0.1268, 0.6503], ["H", "4e", 0.2337, 0.0212, 0.3233], ["H", "4e", 0.2702, 0.0269, 0.4866], ["H", "4e", 0.3235, 0.711, 0.4239], ["H", "4e", 0.3763, 0.1825, 0.919], ["H", "4e", 0.4627, 0.6877, 0.8534], ["H", "4e", 0.4963, 0.1676, 0.3529], ["Pd", "2a", 0, 0, 0], ["C", "4e", 0.4149, 0.674, 0.9332], ["C", "4e", 0.4463, 0.182, 0.4313], ["O", "4e", 0.2295, 0.4986, 0.1312], ["Cl", "4e", 0.0128, 0.1759, 0.8209], ["Cl", "4e", 0.2856, 0.0309, 0.1119]], "relaxed_in": "r²SCAN+rVV10", "starting_structure": "a measured one from the Crystallography Open Database"}, "values": {"r²SCAN_gap_without_the_coupling_eV": 2.2, "r²SCAN_gap_with_the_coupling_eV": 2.15, "valence_top_at": "zone-boundary point k = (0.5, 0, 0)", "conduction_bottom_at": "near k = (0.19, 0, −0.58)", "valence_spin_splitting_meV": 0, "valence_spin_splitting_coefficient_α_eV_Å": 0, "conduction_spin_splitting_meV": 0, "conduction_spin_splitting_coefficient_α_eV_Å": 0}, "ground_state": {"method": "r²SCAN+rVV10", "program": "dft", "energy_above_hull_meV_per_atom": 90, "magnetic_order": "none"}, "notes_on_the_results": {"notes": ["Without the coupling, the valence edge at the zone-boundary point k = (0.5, 0, 0) has three levels within 107 meV. With it, the second pair of levels there lies 87 meV lower than the first, and the third 132 meV lower. The closest fit to one threefold level has a split-off energy of 56 meV. That doesn't count as a value, since without the coupling another level lies only 183 meV beyond them, and may be among those pairs.", "Without the coupling, the conduction edge isn't a threefold level that lies clear of the other bands, so it gets no split-off energy.", "The remaining notes are on the crystal's structure and ground state.", "Another structure of this formula, a measured one (COD 2228494) in space group P2_1/c too but with its atoms arranged differently, lies 13 meV per atom above the crystal."]}, "run_times": {"this_property": ["r²SCAN single point, 2 runs (58 atoms): 9 s (72 k-points) and 12 s (18 k-points) on 16 vCPUs.", "r²SCAN single point with band energies, 2 runs (58 atoms, 18 k-points): 18 s (bands at 35 k-points) and 30 s (bands at 56 k-points) on 16 vCPUs (Intel Xeon).", "r²SCAN+SOC single point with band energies (58 atoms, 18 k-points, with a search for the band edges over many further k-points): 18 s on 16 vCPUs (AMD EPYC).", "Together these used 23 vCPU-minutes."]}}